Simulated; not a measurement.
{"formula": "Mg3MnSe4", "space_group": "P2/c", "property": "altermagnetism and spin splitting", "method": {"name": "r²SCAN", "program": "dft", "known_error": "Its classing of a given order agreed with a second analysis for all 137 antiferromagnets in our tests, so it is as sure as the calculated order and structure."}, "notes": ["The remaining notes are on the crystal's structure and ground state.", "r²SCAN can choose the wrong magnetic order, or give one to a crystal that really has none."], "caution": "The crystal's structure or ground state is in some doubt; see the notes after the results.", "structure": {"cell": {"a": 6.693, "b": 7.734, "c": 6.694, "beta": 109.42}, "sites": [["Mg", "2e", 0, 0.1248, 0.25], ["Mg", "2e", 0, 0.6254, 0.25], ["Mg", "2f", 0.5, 0.3747, 0.25], ["Mn", "2f", 0.5, 0.8747, 0.25], ["Se", "4g", 0.2504, 0.3746, 0.5005], ["Se", "4g", 0.2512, 0.1243, 0.9999]], "relaxed_in": "r²SCAN", "starting_structure": "a calculated one from the Alexandria database"}, "values": {"is_altermagnet": false, "largest_spin_moment_within_a_sphere_μB": 4.45}, "ground_state": {"method": "r²SCAN", "program": "dft", "energy_above_hull_meV_per_atom": 25, "magnetic_order": "antiferromagnetic"}, "notes_on_the_results": {"notes": ["In the calculated order, spins are parallel out to 3.87 Å, and opposed in 3/4 of the Mn–Mn pairs at 6.69 Å and in all at 7.73 Å. The real crystal's pattern can be another.", "It isn't an altermagnet, since a translation takes one spin's atoms to the other's, which makes the two spins' bands the same at every k-point. None of the orders that were searched is one.", "The remaining notes are on the crystal's structure and ground state.", "Another structure of this formula, one built by analogy with a form of Cd₃MnSe₄, in space group Pmn2_1, lies 17 meV per atom below the crystal.", "Without a U, the gap in r²SCAN of a compound with moments on an open d shell can be several times too narrow."]}}